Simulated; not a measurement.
{"formula": "Cu2TiSe3", "space_group": "C2/m", "property": "point defect", "of": {"defect": "interstitial Cu"}, "method": {"name": "DD-RSH-CAM supercell at one k-point, with the atoms held where r²SCAN left them after a search in PBEsol, and corrected for its size", "program": "Our DFT code for the hybrid's energies, with VASP 6.6.1 for the search and the defect's orbitals, our DFT code for the band gap and the permittivities, our DFT code for the step to the valence-band top, and pydefect 0.10.1 for the correction", "known_error": "This sort of defect wasn't checked systematically, but donors' levels deeper than 0.1 eV were 0.4 eV from measured ones on average, and anion vacancies' 0.2 eV. Any check of this hybrid's levels against measurement, here or in the notes, used r²SCAN's step from the supercell's highest filled level to the valence-band top. None was repeated with the hybrid's own step, which is used here. That step is calculated in our DFT code. Those checks against measurement, and any on this hybrid's levels in the notes, took its energies from VASP, and weren't repeated with our DFT code's, which are used here."}, "notes": ["Where Cu has a partly filled d or f shell, its levels are less sure, since its structures and spins come from semilocal functionals, and a hybrid too can misplace such a shell.", "Each charge's spin was chosen at a k-point that splits degenerate levels, and in PBEsol unless another came close there, so a higher one may be the true one. Only its likeliest places were calculated, so a lower one may have been missed. Only the nearest neighbours are listed, so longer bonds may be left out.", "The remaining notes are on the crystal's structure and ground state.", "r²SCAN puts Cu's and Ag's filled d levels too high, so such a compound's gap is typically 0.6 to 1.1 eV too narrow, and can close."], "caution": "Some of these results are doubtful; see the notes after them.", "structure": {"cell": {"a": 18.724, "b": 3.758, "c": 6.691, "beta": 95.09}, "sites": [["Cu", "4i", 0.0418, 0, 0.1635], ["Cu", "4i", 0.2898, 0, 0.5626], ["Ti", "4i", 0.3532, 0, 0.9427], ["Se", "4i", 0.0901, 0, 0.8431], ["Se", "4i", 0.2448, 0, 0.2107], ["Se", "4i", 0.4172, 0, 0.6409]], "relaxed_in": "r²SCAN", "starting_structure": "a calculated one, made by putting other elements into a structure from the Materials Project or the Crystallography Open Database and relaxing it with the learned potential PET-OMat"}, "values": {"host_band_gap_eV": 0.94, "stable_charges": [1, 0], "transition_levels": [{"charges": "+1/0", "above_valence_band_eV": 0.51, "below_conduction_band_eV": 0.42}]}, "ground_state": {"method": "r²SCAN", "program": "our DFT code", "energy_above_hull_meV_per_atom": 0, "magnetic_order": "none"}, "notes_on_the_results": {"notes": ["Those differ slightly, which adds to the error of any difference between the runs, and can by itself fail a check.", "Charges from +3 to −1 were calculated, in a supercell of 48 atoms whose images lie 10.1 Å apart. There, at one mean-value k-point, away from Γ, VASP relaxed eleven defect structures with PBEsol, and then, with r²SCAN, the best at each charge that the defect held. A relaxation stops, often at its first step in the second functional, once it is predicted to gain under 4 meV more in the first or 8 meV in the second, and that gain is counted. One that runs out of steps may have up to 50 meV left. The size correction (after Kumagai and Oba) uses a static permittivity of 12 to 31 by axis, from our DFT code's perturbation theory with r²SCAN. That functional gives this crystal a direct gap of only 0.47 eV, so the permittivity is a rough one, from a coarse k-mesh that avoids the points of high symmetry.", "VASP then ran DD-RSH-CAM on two of the defect's structures and on the perfect cell, with the atoms held. Those are the states that were stable in r²SCAN or might become so, with any other spin that lay lowest in PBEsol but that neither of the two could hold, and the hybrid hasn't tested any other charge. The valence-band top is the perfect cell's highest level, moved by DD-RSH-CAM's own step from its k-point to the true top, and the gap of 0.9 eV is DD-RSH-CAM's by our DFT code. The step from the perfect cell's highest filled level to the valence-band top is 0.23 eV, by two DD-RSH-CAM runs in our DFT code on r²SCAN's structures: the perfect supercell at its one k-point, and the crystal's own cell on a k-mesh. Having only one k-point shifts that level, usually downwards through the exact exchange, and counting the step from it cancels that error. DD-RSH-CAM's share of exact exchange falls from 100% at short range to 7% at long range, which is the inverse of the crystal's electronic permittivity, and is half way between at 0.4 Å. Where a band edge is made of d levels whose shell isn't full, DD-RSH-CAM's gap can be far too wide: by 1 to 3 eV in the monoxides from MnO to NiO (Liu et al., 2020, J. Phys.: Condens. Matter 32, 015502). In our tests it is 0.7 eV too wide in TiO₂, whose shell is empty, and in LiCoO₂, whose cobalt has no moment, it is 6.5 eV where HSE06 gives 4.2. In our tests DD-RSH-CAM gives Cu₂O its measured gap, but makes those of CuCl, CuBr and CuI 0.5 to 0.8 eV too wide. Our DFT code then ran each of VASP's DD-RSH-CAM supercells again, with its own PAW files, starting from VASP's spins, and sought no other spin. The hybrid's energies and forces, the potentials for its size corrections and the perfect cell's levels are all our DFT code's. VASP's runs give only the shapes and heights of the defect's orbitals, which decide whether a state counts, and the atoms' shares of the spin.", "As the Fermi level rises through the gap, the defect's charge goes from +1 to 0. (+1/0) lies 0.51 eV above the valence-band top and 0.42 eV below the conduction-band bottom. No negative state was found to be stable in the gap.", "Counting from the valence-band top, the study from r²SCAN's energies, in HSE06's gap of 0.8 eV, has (+1/0) shallow, about 0.099 eV from the conduction-band bottom by a hydrogen-like model.", "At a charge of +1, it has 2 Cu at 2.50 Å and 6 Se at 2.62 to 2.75 Å. At a charge of 0, with one unpaired electron and 85% of the atoms' spin on one Ti, it has 2 Cu at 2.48 Å and 6 Se at 2.62 to 2.73 Å."]}, "run_times": {"this_property": ["Our DFT code, r²SCAN DFPT permittivity and Born charges with their ground state (12 atoms, 160 k-points, 270-point k-mesh for the density and further k-points of its own for the field's response): 9 s on one H100 GPU.", "Our DFT code, RPA@r²SCAN dielectric matrix at one q-point with its ground state (12 atoms, 4 k-points, 978 empty bands, 150 eV screening cutoff): 19 s on 16 vCPUs (AMD EPYC).", "Our DFT code, DD-RSH-CAM single point, 2 runs (12 atoms, 80 k-points): 3.5 to 3.9 min each on 16 vCPUs (AMD EPYC).", "Our DFT code, DD-RSH-CAM's screened stand-in single point with band energies (12 atoms, 80 k-points, bands at 4 k-points): 4.4 min on 16 vCPUs (AMD EPYC).", "Our DFT code, r²SCAN single point (12 atoms, 36 k-points): 9 s on 4 vCPUs (Intel Xeon).", "Our DFT code, HSE06 single point with band energies (12 atoms, 80 k-points, bands at 4 k-points): 4.3 min on 16 vCPUs (AMD EPYC).", "Our DFT code, HSE06 single point (12 atoms, 80 k-points): 3.1 min on 16 vCPUs (AMD EPYC).", "Our DFT code, r²SCAN single point with band energies (12 atoms, 135 k-points, bands at 4 k-points): 23 s on 4 vCPUs (Intel Xeon).", "Our DFT code, r²SCAN DFPT permittivity and Born charges with their ground state (12 atoms, 36 k-points): 3.6 min on 16 vCPUs (AMD EPYC).", "Our DFT code, r²SCAN DFPT Γ-point phonons with their ground state (12 atoms, 36 k-points): 16 min on 16 vCPUs (AMD EPYC).", "pydefect, finite-size charge corrections, 12 runs: 2 to 3 s each on 4 vCPUs (AMD EPYC), summing to 32 s.", "Our DFT code, DD-RSH-CAM single point of the perfect supercell for the step to the valence-band top (48 atoms, 1 k-point): 42 s on 16 vCPUs (Intel Xeon).", "Our DFT code, DD-RSH-CAM single point with band edges for the step to the valence-band top (12 atoms, 84 k-points): 66 s on 16 vCPUs (Intel Xeon).", "Our DFT code, DD-RSH-CAM single point of a supercell, 3 runs (1 k-point): from 3.2 min (49 atoms) to 15 min (49 atoms, spin-polarised) on 4 vCPUs (Intel Xeon), summing to 23 min.", "Its runs, timed or not, include those on the perfect crystal, and the semilocal search for the defect's structures."]}}